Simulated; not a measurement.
{"formula": "ScCuSn2", "space_group": "Cmcm", "property": "optical response and colour of a metal", "method": {"name": "r²SCAN", "program": "dft", "known_error": "In our tests on 21 metals, its reflectance near 633 nm missed the measured one by 4 percentage points in the median, but by 19 to 28 in copper, TiN and AuAl₂, and in an earlier test by 38 in VN."}, "notes": ["The spectrum is that of independent particles, without local fields or spin–orbit coupling. The free electrons' damping isn't calculated, but taken as 0.1 eV. The transitions between bands are smeared by 0.1 eV, and their lifetimes, which would smooth peaks and dips, are left out.", "A reflectance is a flat surface's at normal incidence, and the colour is that of its mirror reflection in daylight. They and ε are means over polarisations. The film is free-standing and has that mean ε, and the sunlight is AM1.5G. The sphere is far smaller than the wavelength, and a value for a range is a mean over photon energy.", "r²SCAN puts the filled d bands of Cu too high, so any transitions from them begin too low, in a true metal by some tenths of an eV.", "The lowest plasmon is taken as the first energy at which ε₁ rises through zero with an ε₂ under 2, or under 5 if that zero is sharp. The strongest peak of energy loss can lie far higher. Over 8 eV ε₁ often grazes zero, so the plasmon can be many eV wide, and another zero could have counted. Its energy hasn't been tested against measurement.", "The remaining notes are on the crystal's structure and ground state.", "r²SCAN puts grey tin, the reference for Sn, about 0.1 eV per atom too far below white tin, the metal (against the real difference in Mehl et al., arXiv:2010.07168). So a metal's formation energy can be about 0.1 eV too high for each Sn atom, as our fit to measured intermetallics also finds, with a wide scatter. That changes its energy above the hull only where elemental Sn is a competing phase."], "caution": "The crystal's structure or ground state is in some doubt; see the notes after the results.", "structure": {"cell": {"a": 3.916, "b": 18.393, "c": 4.771}, "sites": [["Sc", "4c", 0, 0.0991, 0.25], ["Cu", "4c", 0, 0.3286, 0.25], ["Sn", "4c", 0, 0.4613, 0.25], ["Sn", "4c", 0, 0.7356, 0.25]], "relaxed_in": "r²SCAN", "starting_structure": "a guess, made by putting other elements into a known structure and scaling its cell"}, "values": {"unscreened_plasma_energy_of_free_electrons_eV": 3.86, "least_unscreened_plasma_energy_over_polarisations_eV": 2.76, "polarisation_of_plasmon_and_onset": "along c", "lowest_plasmon_eV": 13.65, "interband_onset_eV": null, "reflectance_percent": {"450 nm": 58, "550 nm": 59, "633 nm": 61, "650 nm": 61}, "permittivity_at_633_nm": {"ε1": -3.1, "ε2": 24}, "interband_ε2": {"0.5 eV": 76, "0.75 eV": 65, "1 eV": 47, "1.25 eV": 36, "1.5 eV": 28, "2 eV": 23, "3 eV": 15, "5 eV": 8.5}, "plasmonic_quality_−ε1/ε2_at_633_nm": 0.13, "colour_CIELAB": {"L*": 81, "a*": 1, "b*": 1, "C*": 1}, "sunlight_absorbed_by_an_opaque_piece_percent": 37, "daylight_through_a_10_nm_film_percent": 19, "width_of_hyperbolic_range_eV": 0.0, "absorption_of_a_small_sphere_in_water_um2_per_um3": {"400 to 700 nm": 14, "700 to 1350 nm": 4.0}, "mean_interband_ε2_from_800_to_2500_nm": 49}, "ground_state": {"method": "r²SCAN", "program": "dft", "energy_above_hull_meV_per_atom": 295, "magnetic_order": "none"}, "notes_on_the_results": {"notes": ["The free electrons' plasma energy is 3.86 eV (3.4 along a, 2.8 along b and 5.0 along c). The plasmon is given for light polarised along c, where the crystal conducts best. With the transitions between bands, the lowest plasmon lies at 13.65 eV, where that polarisation's ε₁ rises through zero and ε₂, with the free electrons' part, is 0.31.", "For light polarised along c, the ε₂ of the transitions between bands is already over 1 at 0.3 eV, the lowest energy that is looked at, so no onset is given. A clear window, in which it stays under 1 just above the plasmon, is looked for only where the plasmon lies under 5 eV.", "At 633 nm, by axis, ε is −3.6 + 20i along a, 6.8 + 29i along b and −13 + 22i along c. Depending on the polarisation, it reflects 57% along a, 57% along b and 68% along c, a contrast of 11 points.", "The absorption of a small sphere of it in water has no strong, clear peak between 0.5 and 5 eV, but rises to 58 μm² per μm³ by 5 eV. The sphere's plasmon needs ε₁ near −3.5 and a small ε₂.", "From 0.54 eV to 2.32 eV, ε₁ is negative for one polarisation and positive for another, and that is the widest of several such stretches. But to count as hyperbolic it has to be larger in size than ε₂ in both, and no such range is 0.05 eV wide. Within that stretch it comes nearest at 1.56 eV, where ε is −6.6 + 26i along a, 11 + 25i along b and −23 + 32i along c.", "The remaining notes are on the crystal's structure and ground state.", "The crystal's relaxation moved far from the starting structure."]}, "run_times": {"this_property": ["r²SCAN single point with independent-particle optics (8 atoms, 384 k-points, 192-point k-mesh for the optics, 120 bands, k·p interpolation between the k-points): 91 s on 4 vCPUs (AMD EPYC)."]}}